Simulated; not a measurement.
{"fragment": "SiHCl", "formula": "SiHCl", "face": "ScSi(010)", "about": "Part of a network of reactions for the thermal atomic layer deposition of ScSi on itself. The slab was cut from the crystal at rev-vdW-DF2's lattice (a = 3.975, b = 9.870, c = 3.658 Å), and is 7.6 Å thick, with its lowest 50% of atoms held and Sc and Si outermost. In rev-vdW-DF2 it had the lowest surface energy of 26 endings of 9 low-index faces that aren't polar, each in its smallest cell, at chemical potentials midway between those of the film's equilibria with its two neighbouring solids. In rev-vdW-DF2's tests of this slab with Cl, CO and an adatom, a finer k-mesh than the energies' moved an energy of adsorption by up to 0.01 eV (0.6%), a wider cell (where the site was the same) by 0.007 eV (0.3%), and more held layers by 0.02 eV (1.1%), where the percentages are of those energies' mean size. Its low work function can bring the program's warning of density in the vacuum, but 7.5 Å more vacuum moved the energies of HN(CH₃)₂, CH₃ and Br by at most 0.001 eV (0.1% of their binding).", "method": "Plane-wave PAW DFT. rev-vdW-DF2 made the structures and vibrations, from starts that learned potentials proposed, and r²SCAN+rVV10, optB88-vdW and RPBE are single points on those structures. optB88-vdW is close kin to rev-vdW-DF2, so their agreement shows little, and RPBE has no dispersion, so it binds large fragments too weakly. A star marks what is adsorbed. Each fragment is alone in its cell on a clean face, where a film that grows is crowded and rough. Energies are electronic, with no zero-point energy unless they say so. The slab is Sc32Si32, with its lowest 32 atoms held, in a cell of 1.16 nm² by 25 Å, with a dipole correction. Its k-mesh is 2×2 shifted for structures and 3×3 for energies, which are extrapolated from a Gaussian smearing of 0.2 eV. Each energy had a search for lower electronic states. rev-vdW-DF2's also tested for a magnet, and the other methods have spin only where it found one. Free molecules and solids were relaxed in rev-vdW-DF2 too, in cells and meshes of their own, and each method has one cutoff for them and the slab. Atoms count as bonded within 1.22 times the sum of their covalent radii plus 0.1 Å, and hollows of different stacking aren't told apart. Wavenumbers are with the slab held still, so by the reduced mass the stretch of a bond to one of its atoms is too low, by up to about half where that atom is much the lighter.", "search": "The learned potential PET-MAD relaxed 40 starts, which were made by docking it at random sites. It then tried 16 changes to the lowest. Another learned potential relaxed 96 more starts. DFT relaxed 3 of the proposed structures.", "known_errors": ["Against 9 binding energies of H, O and small molecules on Ru, Rh and Ir, derived from measurements, the mean absolute error was 0.33 eV (29% of the mean size) in rev-vdW-DF2, 0.49 (43%) in r²SCAN+rVV10, 0.33 (29%) in optB88-vdW and 0.29 (25%) in RPBE. In rev-vdW-DF2, all of them were too strong. RPBE's error is mostly that of NH₃ and two alkanes, which it binds too weakly or not at all. In rev-vdW-DF2, 7 differences between them of over 0.2 eV (0.61 on average) were 25% off, and 100% had the right sign. So rev-vdW-DF2 missed our pass mark (0.2 eV and 25%, with differences under 50% off and 85% right in sign). Trends between faces are barely tested. No measured case had a halogen, a precursor or a large ligand, or was on Mo or a compound.", "A random 75 early fragments were searched again, about three times as hard and from another seed. In rev-vdW-DF2 that found a state over 0.1 eV lower (3% of a mean formation energy) in 6 of them, by at most 0.8 eV. The larger ones among them had had about 50 to 65 starts on PET-MAD, where later ones have 112."], "first_starts_that_became_something_else_on_PET-MAD": {"SiH* + Cl*": 39}, "formation_energy_eV": {"reaction": "SiH4(g) + HCl(g) → SiHCl* + 2 H2(g)", "rev-vdW-DF2": -1.65, "r²SCAN+rVV10": -1.7, "optB88-vdW": -1.66, "RPBE": -1.29, "range": "0.41 eV, 26% of their mean size (0.05 eV without RPBE)", "signs": "agree"}, "in_rev-vdW-DF2": {"bonded": "Si to 4 Sc and 1 Si; H to 2 Sc", "bonds_to_the_slab_Å": {"Si1–Si(s)": [2.46], "Si1–Sc(s)": [2.86, 2.86, 3.13, 3.14], "H2–Sc(s)": [2.25, 2.26]}, "own_bonds_Å": {"Si1–H2": 1.65, "Si1–Cl3": 2.2}, "bader_charge_e": -1.18, "bader_charges_e": {"Si1": 0.29, "H2": -0.71, "Cl3": -0.76}, "work_function_eV": {"clean": 2.93, "with_it": 4.22}, "d_band_centre_of_the_bonded_atoms_when_clean_eV": 1.38, "largest_move_of_a_slab_atom_Å": 0.35, "wavenumbers_cm-1": "28 50 130 152 212 401 567 897 1350", "structure_Å": "Si1 0.00 0.00 1.68; H2 1.20 -1.11 1.50; Cl3 0.16 -0.14 3.87; Si(s) 0.17 -0.15 -0.76; Sc(s) 0.38 -2.69 0.12; Sc(s) -0.01 2.40 0.12; Sc(s) 2.72 -0.15 0.12; Sc(s) -2.39 -0.18 0.12"}, "doubts": ["Some of these results are doubtful; see the notes after them."], "notes_on_the_results": {"doubts": ["It has a pose 0.74 eV lower in rev-vdW-DF2 that counts as broken, though its Si–Cl distance is only 2.94 Å, so its energy depends on where a bond is taken to end.", "In DFT 2 of its 3 starts didn't stay whole, and the lowest of those became SiH* + Cl*, so this minimum may be a high and short-lived one, whose energy is no guide to how strongly the face binds it."]}, "run_times": ["a search for a fragment's poses with the learned potential PET-MAD (67 atoms): 131 s on 16 vCPUs (AMD EPYC).", "relaxations with a learned potential, and not DFT (67 atoms): 17 s on one shared H100.", "rev-vdW-DF2 relaxation of a slab, 4 runs (64 to 67 atoms): 48 to 148 s each on 16 vCPUs (AMD EPYC, Intel Xeon).", "rev-vdW-DF2 single point on a slab, with a search for lower electronic states, 3 runs (64 to 67 atoms): 26 to 242 s each on 16 vCPUs (AMD EPYC, Intel Xeon).", "r²SCAN+rVV10 single point on a slab, with a search for lower electronic states, 2 runs (64 to 67 atoms): 99 to 120 s each on 16 vCPUs (AMD EPYC).", "optB88-vdW single point on a slab, with a search for lower electronic states, 2 runs (64 to 67 atoms): 34 to 37 s each on 16 vCPUs (AMD EPYC).", "RPBE single point on a slab, with a search for lower electronic states, 2 runs (64 to 67 atoms): 42 to 48 s each on 16 vCPUs (AMD EPYC, Intel Xeon).", "rev-vdW-DF2 force constants of an adsorbate by finite differences in the DFT code (67 atoms): 195 s on 16 vCPUs (AMD EPYC)."]}